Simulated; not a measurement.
{"material": "amorphous Zr₄₉Nb₄₀Hf₁₁ oxide", "family": "optical oxide films and glasses", "design": {"base": "Zr", "second": "Hf", "second_percent": 11, "third": "Nb", "third_percent": 40, "fourth": null, "fourth_percent": 0}, "nominal_atomic_percent": {"Hf": 3.44, "Nb": 12.5, "O": 68.75, "Zr": 15.31}, "method": "One cell of this glass, which learned potentials quenched from the melt and DFT then relaxed. One cell's values scatter about the glass's. Springs kept the hot anions from pairing. So fast a quench leaves more disorder than a real glass has, and the composition may really crystallise or unmix. VASP then calculated the cells in r²SCAN+rVV10 at one k-point, without spin. A cell counts as relaxed if no force is over 0.15 eV/Å. A learned potential proposes how the ions follow a strain or a field, and directions in which it slides are pinned. That can leave one cell's modulus a fifth too high. The moduli are Voigt's averages, an upper bound. Neighbours are counted within 1.32 times the cation's usual distance to its three nearest anions, and their means are over the cations. The mean bond length averages each kind of bond's median. The formation energy is from the elements' crystals and molecules, whose runs had their own cutoff and k-meshes, with no correction. The electrons' responses are plain r²SCAN's. The spectrum is of independent electrons on a finer mesh, with the empty bands raised by HSE06's shift. Tauc's line is fitted where α is 30,000 to 200,000 per cm, and no gap is given where it ends well below the cells' lowest transitions. The index is at 633 nm, from ε∞ in a finite field, with that spectrum's dispersion.", "check_against_measurements": {"summary": "Against measurements on dense films and bulk glasses of oxides and oxynitrides, this method's mean error, and its root-mean-square error in a change, were: density 1% low and 5% (45 cases); Young's modulus 18% low and 21% (29 cases); index 1% high and 3% (34 cases); dielectric constant κ 3% low and 37% (76 cases); Tauc gap 13% low and 23% (31 cases, and 1 with no value). Over amorphous materials of all sorts, they were 1% high and 2% for 50 bond lengths, and 1% high and 13% for 53 coordination numbers. No formation energy or thermal conductivity was compared.", "properties": {"density": {"bar": "met", "least_change_taken_as_resolved": "12%"}, "Young's modulus": {"bar": "missed, with an error in a change of 21% (23% among films), against a bar of 11% and 64% for predicting no change", "least_change_taken_as_resolved": "26%"}, "refractive index": {"bar": "missed, with an error in a change of 4.1% among films, against a bar of 3.5% and 19% for predicting no change", "least_change_taken_as_resolved": "7%"}, "dielectric constant κ": {"bar": "missed, with an error in a change of 37% (45% among films), against a bar of 15% and 90% for predicting no change", "least_change_taken_as_resolved": "57%"}, "Tauc gap": {"bar": "missed, with an error in a change of 23%, against a bar of 9% and 39% for predicting no change", "least_change_taken_as_resolved": "26%"}, "mean bond length": {"bar": "missed, with an error in a change of 2.7% among films, against a bar of 2% and 22% for predicting no change", "least_change_taken_as_resolved": "4%"}, "mean coordination number": {"bar": "missed, with an error in a change of 13% (15% among films), against a bar of 10% and 69% for predicting no change", "least_change_taken_as_resolved": "17%"}}}, "known_limit": "In the comparison with measurements, five of nine films with much La or Zr had a calculated κ of 1.6 to 1.8 times the measured one, though two of LaLuO₃ had a third too little. So a rise in κ that comes from adding either may not be real.", "atoms_in_the_cell": {"Hf": 3, "Nb": 12, "O": 68, "Zr": 16}, "density_g_per_cm3": 5.453, "youngs_modulus_gpa": 111.6, "mean_coordination": 6.226, "mean_bond_length_angstrom": 2.068, "formation_energy_ev_per_atom": -3.335, "bulk_modulus_gpa": 96.994, "shear_modulus_gpa": 42.653, "failures": [], "structure_from_the_learned_potential": {"cubic_cell_side_angstrom": 10.807, "positions_angstrom": {"Hf": [[8.42, 6.104, 5.66], [7.082, 6.639, 2.765], [0.541, 1.721, 5.416]], "Nb": [[10.105, 6.199, 0.93], [7.002, 4.196, 0.627], [6.234, 3.841, 4.611], [6.99, 8.997, 7.346], [0.911, 5.048, 5.915], [5.434, 0.2, 1.505], [2.022, 0.461, 8.498], [10.307, 8.972, 2.338], [2.151, 0.611, 0.914], [4.422, 9.127, 9.716], [4.323, 3.734, 8.864], [3.574, 6.528, 3.921]], "O": [[5.47, 8.184, 6.346], [10.508, 2.41, 3.756], [0.035, 4.414, 1.716], [3.214, 7.881, 10.249], [2.318, 1.451, 6.936], [8.556, 8.63, 9.271], [5.213, 3.686, 0.313], [2.676, 2.574, 1.307], [5.733, 7.865, 8.901], [10.592, 8.129, 0.504], [7.653, 3.241, 9.923], [9.608, 10.386, 0.918], [1.923, 6.267, 4.958], [8.47, 5.296, 1.648], [3.468, 10.694, 2.22], [7.789, 2.02, 7.479], [7.552, 7.076, 7.36], [3.465, 6.457, 7.759], [9.555, 0.665, 5.5], [2.226, 1.432, 4.188], [1.839, 3.557, 5.47], [0.795, 5.702, 10.595], [3.229, 5.458, 2.44], [10.119, 4.962, 4.92], [8.208, 2.882, 1.661], [9.133, 9.622, 3.623], [5.763, 9.1, 0.363], [5.066, 2.018, 8.978], [4.309, 3.468, 4.145], [1.472, 10.256, 10.383], [6.198, 10.104, 2.924], [4.12, 10.767, 4.981], [9.011, 0.778, 9.494], [6.045, 4.545, 2.623], [2.767, 4.524, 9.758], [2.123, 1.86, 9.767], [6.223, 10.278, 8.551], [0.758, 5.632, 7.74], [5.662, 4.997, 8.775], [5.785, 2.207, 5.625], [9.981, 7.37, 6.192], [3.362, 9.919, 8.304], [4.689, 5.78, 5.165], [9.019, 5.088, 7.526], [5.272, 1.843, 2.274], [6.423, 6.059, 0.535], [6.66, 10.252, 5.762], [10.243, 6.979, 2.641], [0.318, 10.704, 8.177], [1.067, 10.321, 2.172], [3.946, 3.616, 7.102], [1.012, 10.467, 5.566], [8.048, 7.964, 1.572], [0.435, 1.689, 0.941], [6.702, 4.835, 6.163], [10.604, 2.897, 6.907], [7.794, 2.692, 4.294], [7.847, 5.107, 4.002], [3.359, 8.433, 4.271], [7.509, 7.537, 4.544], [0.461, 7.99, 8.839], [6.937, 0.804, 0.394], [4.062, 0.066, 10.722], [0.664, 8.698, 3.892], [8.713, 9.507, 6.95], [5.243, 7.4, 3.114], [10.274, 3.192, 9.982], [8.919, 6.262, 10.129]], "Zr": [[5.354, 9.182, 4.508], [9.272, 1.559, 0.507], [5.34, 6.254, 7.18], [7.212, 7.744, 10.581], [6.865, 1.243, 9.233], [4.174, 3.623, 2.108], [9.65, 6.933, 8.272], [7.665, 1.177, 5.669], [9.398, 3.85, 3.16], [2.269, 10.165, 3.946], [1.194, 3.59, 0.123], [9.267, 3.27, 8.246], [2.047, 6.561, 9.133], [3.699, 2.01, 5.497], [10.12, 9.382, 5.397], [10.27, 9.706, 9.83]]}}, "structure_relaxed_by_dft": {"cubic_cell_side_angstrom": 10.853, "positions_angstrom": {"Hf": [[8.499, 6.085, 5.699], [7.248, 6.746, 2.814], [0.467, 1.673, 5.488]], "Nb": [[10.143, 6.228, 0.924], [7.027, 4.215, 0.681], [6.208, 3.9, 4.636], [7.041, 9.017, 7.376], [0.939, 5.158, 5.917], [5.437, 0.211, 1.488], [2.013, 0.476, 8.54], [10.339, 9.02, 2.302], [2.125, 0.631, 0.926], [4.463, 9.187, 9.729], [4.336, 3.756, 8.91], [3.692, 6.578, 3.91]], "O": [[5.549, 8.196, 6.325], [10.499, 2.412, 3.833], [0.005, 4.441, 1.726], [3.25, 7.932, 10.243], [2.275, 1.428, 6.96], [8.592, 8.652, 9.319], [5.223, 3.752, 0.295], [2.675, 2.603, 1.311], [5.783, 7.899, 8.902], [10.652, 8.147, 0.499], [7.671, 3.241, 10.013], [9.671, 10.424, 0.876], [2.048, 6.288, 4.968], [8.498, 5.334, 1.672], [3.443, 10.802, 2.235], [7.76, 2.047, 7.532], [7.601, 7.083, 7.38], [3.531, 6.414, 7.823], [9.518, 0.594, 5.528], [2.163, 1.433, 4.244], [1.751, 3.577, 5.575], [0.827, 5.734, 10.668], [3.334, 5.539, 2.426], [10.177, 4.975, 4.937], [8.263, 2.9, 1.679], [9.165, 9.695, 3.565], [5.792, 9.141, 0.337], [5.064, 2.036, 9.073], [4.273, 3.5, 4.142], [1.474, 10.312, 10.425], [6.168, 10.159, 2.929], [4.09, 10.834, 5.022], [9.025, 0.806, 9.529], [6.097, 4.491, 2.627], [2.78, 4.539, 9.817], [2.115, 1.876, 9.811], [6.273, 10.315, 8.588], [0.81, 5.661, 7.763], [5.712, 4.978, 8.778], [5.761, 2.242, 5.605], [10.097, 7.342, 6.214], [3.404, 10.022, 8.351], [4.784, 5.752, 5.174], [9.118, 5.111, 7.557], [5.274, 1.864, 2.243], [6.484, 6.088, 0.54], [6.713, 10.315, 5.809], [10.206, 7.015, 2.649], [0.309, 10.742, 8.216], [1.054, 10.374, 2.169], [3.932, 3.58, 7.148], [0.953, 10.466, 5.577], [8.116, 8.051, 1.537], [0.423, 1.713, 0.98], [6.772, 4.833, 6.212], [10.544, 2.764, 7.002], [7.785, 2.742, 4.32], [7.863, 5.14, 4.03], [3.395, 8.483, 4.203], [7.757, 7.599, 4.57], [0.468, 8.014, 8.888], [6.959, 0.81, 0.406], [4.077, 0.048, 10.787], [0.652, 8.714, 3.859], [8.783, 9.436, 6.985], [5.391, 7.43, 3.216], [10.308, 3.208, 10.041], [8.988, 6.278, 10.167]], "Zr": [[5.354, 9.309, 4.558], [9.297, 1.559, 0.505], [5.403, 6.268, 7.204], [7.232, 7.769, 10.61], [6.87, 1.25, 9.279], [4.19, 3.643, 2.09], [9.696, 6.978, 8.289], [7.664, 1.244, 5.698], [9.429, 3.859, 3.197], [2.236, 10.209, 3.956], [1.178, 3.61, 0.135], [9.264, 3.284, 8.322], [2.072, 6.562, 9.182], [3.652, 2.053, 5.515], [10.112, 9.365, 5.351], [10.327, 9.737, 9.846]]}}, "run_times": ["melt and quench on the learned potential PET-MAD-S 1.6 (with VASP's single points, to correct its pressure), 6 runs (96 to 103 atoms): 7,129 to 8,699 s each on 4 vCPUs (AMD EPYC).", "r²SCAN+rVV10 relaxation in VASP, 6 runs (96 to 103 atoms): 527 to 1,075 s each on 16 vCPUs (AMD EPYC, Intel Xeon).", "r²SCAN response to a field in VASP, 4 runs (96 to 99 atoms): 1,269 to 3,172 s each on 16 vCPUs (AMD EPYC, Intel Xeon).", "r²SCAN+rVV10 force constants in VASP, 4 runs (96 to 99 atoms): 494 to 637 s each on 16 vCPUs (AMD EPYC, Intel Xeon).", "r²SCAN+rVV10 elastic constants in VASP, 6 runs (96 to 103 atoms): 1,058 to 2,131 s each on 16 vCPUs (AMD EPYC, Intel Xeon).", "HSE06 levels in VASP, 4 runs (96 to 99 atoms): 171 to 332 s each on 16 vCPUs (AMD EPYC, Intel Xeon).", "r²SCAN optical spectrum in VASP, 4 runs (96 to 99 atoms): 938 to 1,272 s each on 16 vCPUs (AMD EPYC).", "r²SCAN response to a field in VASP (again, by damped steps, as the Born charges had missed their sum rule) (99 atoms): 8,386 s on 16 vCPUs (AMD EPYC)."]}